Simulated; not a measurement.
{"material": "amorphous B₀.₈Mg₀.₂O₁.₄ on InAs", "family": "amorphous insulators on silicon, germanium and other cubic channels", "design": {"channel": "InAs", "host": "B", "guest": "Mg", "share": 0.2, "nitrogen": 0}, "what": "one periodic stack of amorphous B₀.₈Mg₀.₂O₁.₄ and InAs(001), with two interfaces", "formula": "In48Mg16As40B64O124", "method": "A stack is periodic, with two abrupt interfaces on InAs(001), and has no native oxide, interlayer, hydrogen or fixed charge. Both of the channel's faces end in In. The insulator has just enough extra anions to take the electrons of the faces' cut bonds. The insulator was melted and quenched between the faces by the learned potential PET-MAD, with every mass set to 25 u, under restraints that keep the channel whole, its back bonds free of anions, the anions apart and the film unpolarised. Then r²SCAN relaxed it for up to about eight steps at one k-point, with the channel's inner planes held, and lined up the two sides by the potentials at their atoms. The insulator's edges are medians over 6 cells of the glass alone, which PET-MAD quenched and r²SCAN relaxed. They are from PBE0 with 1/ε∞ of exact exchange, in one snapshot of PET-MAD's zero-point and 300 K vibrations. The channel's edges are HSE06's at r²SCAN's lattice, with the valence edge raised as spin–orbit coupling raises r²SCAN's. The code is our DFT code, but for the channel's lattice and spin–orbit shift and the glass's ε∞, which are VASP's.", "check_against_measurements": {"summary": "This method failed its check, against internal photoemission from one group on 12 channels and photoemission from seven groups on silicon. Between channels, a change in the insulator's conduction edge over the channel's valence edge was 0.68 eV off (root mean square), where 0.5 was allowed and predicting no change gives 0.70. A change of insulator was 0.69 eV off for electrons, against 0.64, and 0.87 for holes, against 0.92. Without silica, both were about twice as far off as predicting no change. Against internal photoemission, the conduction edges of insulators other than silica lay 0.5 eV too low on silicon, on average, and 0.5 eV too high on germanium. Barriers for holes were 0.7 eV too high on average, and Al₂O₃'s and HfO₂'s on silicon 0.9 to 2.3 eV too high. Nine of the alloy channels weren't compared, SiGe among them. The channel's gap, which the barrier for electrons subtracts, is unchecked, as are the density, the permittivity and the bonds.", "properties": {}}, "caveats": ["The potential feels no long-range field, and it sets where the ions near the interface end up, and so the interface's dipole. Melting eight pairs again in r²SCAN moved their mean barriers by up to 0.7 eV, and the standard errors leave that out.", "A stack has a gap if r²SCAN gives it over 0.3 eV at its one k-point. The others are averaged in, and the mean is unsound if they are the majority.", "By our own rule, a cell is partly crystallised if its cations' strongest Bragg peak is over half a perfect crystal's. Glassy ones have 0.15 to 0.4 of it, and some lie between.", "The hybrid's gaps of these glasses can miss those of real films by about 2 eV either way. Silica's is 9.9 eV against a measured 8.9 (Afanas'ev and Stesmans, 2000)."], "this_stack": {"electron_barrier_ev": 3.791, "hole_barrier_ev": 4.919, "r2scan_gap_at_one_k_point_ev": 1.256}, "mean_of_all_stacks": {"electron_barrier_ev": 4.958, "hole_barrier_ev": 3.749, "percent_with_a_gap": 100.0}, "partly_crystallised": false, "strongest_bragg_peak_of_the_cations": 0.112, "mean_atom_of_the_channel_faces": {"bonds_to_insulator_anions": 2.375, "bonds_to_insulator_cations": 0.125, "bonds_along_the_face": 0.0, "share_with_under_four_bonds": 0.062}, "largest_force_left_ev_angstrom": 0.858, "quench_ps": 14.4, "structure_from_learned_potential": {"lattice_angstrom": [[12.219, 0.0, 0.0], [0.0, 12.219, 0.0], [0.0, 0.0, 35.326]], "sites_fractional": [["In", 0.994, 0.0141, 0.4339], ["In", 0.2421, 0.2373, 0.424], ["In", 0.0034, 0.4966, 0.429], ["In", 0.2753, 0.7912, 0.4312], ["In", 0.5207, 0.0081, 0.4263], ["In", 0.7191, 0.225, 0.433], ["In", 0.5034, 0.5058, 0.4322], ["In", 0.7445, 0.7353, 0.4359], ["As", 0.1143, 0.3646, 0.3851], ["As", 0.3767, 0.1166, 0.3856], ["As", 0.1249, 0.8884, 0.3909], ["As", 0.3757, 0.6329, 0.3911], ["As", 0.6243, 0.3746, 0.3904], ["As", 0.866, 0.1258, 0.3889], ["As", 0.6342, 0.8638, 0.3892], ["As", 0.8749, 0.6242, 0.3902], ["In", 0.9908, 0.2418, 0.344], ["In", 0.2483, 0.9989, 0.3439], ["In", 0.0027, 0.7516, 0.3475], ["In", 0.2491, 0.5012, 0.348], ["In", 0.4999, 0.252, 0.3459], ["In", 0.751, 0.9962, 0.3455], ["In", 0.5007, 0.7478, 0.3458], ["In", 0.7497, 0.4986, 0.3466], ["As", 0.125, 0.125, 0.3026], ["As", 0.375, 0.375, 0.3026], ["As", 0.125, 0.625, 0.3026], ["As", 0.375, 0.875, 0.3026], ["As", 0.625, 0.125, 0.3026], ["As", 0.875, 0.375, 0.3026], ["As", 0.625, 0.625, 0.3026], ["As", 0.875, 0.875, 0.3026], ["In", 0.0, 0.0, 0.2594], ["In", 0.25, 0.25, 0.2594], ["In", 0.0, 0.5, 0.2594], ["In", 0.25, 0.75, 0.2594], ["In", 0.5, 0.0, 0.2594], ["In", 0.75, 0.25, 0.2594], ["In", 0.5, 0.5, 0.2594], ["In", 0.75, 0.75, 0.2594], ["As", 0.125, 0.375, 0.2162], ["As", 0.375, 0.125, 0.2162], ["As", 0.125, 0.875, 0.2162], ["As", 0.375, 0.625, 0.2162], ["As", 0.625, 0.375, 0.2162], ["As", 0.875, 0.125, 0.2162], ["As", 0.625, 0.875, 0.2162], ["As", 0.875, 0.625, 0.2162], ["In", 0.0, 0.25, 0.1729], ["In", 0.25, 0.0, 0.1729], ["In", 0.0, 0.75, 0.1729], ["In", 0.25, 0.5, 0.1729], ["In", 0.5, 0.25, 0.1729], ["In", 0.75, 0.0, 0.1729], ["In", 0.5, 0.75, 0.1729], ["In", 0.75, 0.5, 0.1729], ["As", 0.125, 0.125, 0.1297], ["As", 0.375, 0.375, 0.1297], ["As", 0.125, 0.625, 0.1297], ["As", 0.375, 0.875, 0.1297], ["As", 0.625, 0.125, 0.1297], ["As", 0.875, 0.375, 0.1297], ["As", 0.625, 0.625, 0.1297], ["As", 0.875, 0.875, 0.1297], ["In", 0.006, 0.9958, 0.0884], ["In", 0.2555, 0.2492, 0.0836], ["In", 0.9929, 0.508, 0.0878], ["In", 0.2565, 0.7419, 0.0851], ["In", 0.5033, 0.0021, 0.0843], ["In", 0.745, 0.2523, 0.085], ["In", 0.4962, 0.5011, 0.085], ["In", 0.7453, 0.7553, 0.0856], ["As", 0.1364, 0.4046, 0.0477], ["As", 0.3891, 0.1312, 0.0379], ["As", 0.1309, 0.8738, 0.0442], ["As", 0.389, 0.6319, 0.0386], ["As", 0.6125, 0.3736, 0.0394], ["As", 0.8787, 0.1195, 0.0472], ["As", 0.6254, 0.8755, 0.0389], ["As", 0.8738, 0.6326, 0.0432], ["In", 0.0267, 0.2482, 0.0186], ["In", 0.3066, 0.9512, 0.0088], ["In", 0.9891, 0.7689, 0.0008], ["In", 0.2518, 0.5269, 0.9937], ["In", 0.4807, 0.2831, 0.9843], ["In", 0.7711, 0.9842, 0.9997], ["In", 0.5205, 0.7477, 0.9867], ["In", 0.7316, 0.5195, 0.0034], ["B", 0.9089, 0.1455, 0.8227], ["O", 0.1614, 0.8957, 0.6487], ["B", 0.5987, 0.3505, 0.7864], ["B", 0.972, 0.2992, 0.8571], ["O", 0.7507, 0.7552, 0.8452], ["O", 0.2863, 0.7632, 0.6735], ["O", 0.2328, 0.6518, 0.8128], ["Mg", 0.262, 0.1238, 0.7296], ["B", 0.1517, 0.0008, 0.7689], ["B", 0.785, 0.346, 0.713], ["B", 0.1914, 0.6106, 0.4705], ["B", 0.2807, 0.3581, 0.5396], ["Mg", 0.7764, 0.6606, 0.5493], ["O", 0.4089, 0.8948, 0.4533], ["O", 0.9664, 0.8386, 0.5186], ["O", 0.5506, 0.0742, 0.7354], ["O", 0.5626, 0.6822, 0.6461], ["O", 0.6727, 0.9678, 0.6979], ["O", 0.3818, 0.693, 0.8936], ["O", 0.8819, 0.8814, 0.9758], ["O", 0.9001, 0.8872, 0.4568], ["B", 0.832, 0.7929, 0.6249], ["B", 0.067, 0.1783, 0.486], ["O", 0.0879, 0.935, 0.7913], ["Mg", 0.7204, 0.1577, 0.7639], ["O", 0.3199, 0.0643, 0.6834], ["O", 0.5411, 0.8715, 0.5031], ["O", 0.4523, 0.8677, 0.8796], ["O", 0.9199, 0.0485, 0.5796], ["O", 0.5069, 0.0643, 0.799], ["O", 0.7583, 0.0776, 0.9522], ["O", 0.6375, 0.603, 0.4554], ["O", 0.8921, 0.9089, 0.7965], ["O", 0.7423, 0.6354, 0.7595], ["O", 0.3146, 0.7922, 0.7761], ["B", 0.6986, 0.1703, 0.9519], ["O", 0.2629, 0.5685, 0.6742], ["B", 0.9808, 0.7085, 0.6647], ["O", 0.9661, 0.4791, 0.4873], ["B", 0.9097, 0.8091, 0.7224], ["O", 0.1256, 0.1407, 0.4555], ["B", 0.4066, 0.0426, 0.6629], ["O", 0.1204, 0.0808, 0.7465], ["O", 0.5156, 0.0345, 0.6698], ["B", 0.4541, 0.9994, 0.5971], ["B", 0.3379, 0.2419, 0.8526], ["O", 0.0177, 0.0545, 0.9134], ["B", 0.9877, 0.9024, 0.7776], ["O", 0.5548, 0.4387, 0.7769], ["Mg", 0.4499, 0.5584, 0.7709], ["O", 0.808, 0.8513, 0.718], ["B", 0.726, 0.9508, 0.8623], ["B", 0.508, 0.4176, 0.91], ["Mg", 0.8129, 0.5986, 0.7101], ["Mg", 0.1029, 0.538, 0.8284], ["Mg", 0.0437, 0.8942, 0.6106], ["B", 0.1516, 0.5465, 0.6765], ["O", 0.0989, 0.0389, 0.5971], ["B", 0.5374, 0.6573, 0.6825], ["O", 0.3845, 0.8465, 0.9753], ["O", 0.3093, 0.3447, 0.9902], ["B", 0.9441, 0.4311, 0.5701], ["O", 0.7748, 0.4938, 0.4834], ["O", 0.4841, 0.7676, 0.558], ["O", 0.085, 0.7888, 0.5685], ["B", 0.8805, 0.6269, 0.89], ["B", 0.369, 0.7562, 0.5437], ["O", 0.1811, 0.6235, 0.5571], ["O", 0.9439, 0.0737, 0.85], ["O", 0.8605, 0.4544, 0.544], ["B", 0.0217, 0.1027, 0.5821], ["B", 0.4335, 0.8666, 0.4904], ["Mg", 0.0729, 0.2155, 0.9355], ["O", 0.0279, 0.2076, 0.5701], ["O", 0.6263, 0.6376, 0.7067], ["O", 0.4424, 0.3497, 0.9296], ["O", 0.1811, 0.3465, 0.939], ["O", 0.4517, 0.514, 0.5959], ["O", 0.3369, 0.3594, 0.6105], ["B", 0.2735, 0.5757, 0.5349], ["O", 0.7474, 0.747, 0.6437], ["O", 0.3659, 0.6401, 0.5325], ["B", 0.4654, 0.1007, 0.8319], ["O", 0.381, 0.0208, 0.6233], ["Mg", 0.6353, 0.6189, 0.9159], ["B", 0.0862, 0.2832, 0.5489], ["O", 0.9255, 0.2548, 0.8246], ["O", 0.7524, 0.9897, 0.554], ["O", 0.4466, 0.9223, 0.7577], ["O", 0.166, 0.2028, 0.9824], ["O", 0.7402, 0.9916, 0.7599], ["O", 0.6501, 0.5905, 0.5232], ["Mg", 0.2928, 0.4193, 0.9051], ["B", 0.8492, 0.3156, 0.9604], ["O", 0.0981, 0.7164, 0.6648], ["Mg", 0.7594, 0.4201, 0.914], ["B", 0.8676, 0.1833, 0.4997], ["O", 0.8292, 0.2593, 0.4763], ["B", 0.1319, 0.7148, 0.9468], ["O", 0.6431, 0.2615, 0.795], ["O", 0.9926, 0.8528, 0.7424], ["O", 0.3184, 0.5564, 0.9375], ["O", 0.9282, 0.7134, 0.7025], ["O", 0.3023, 0.4627, 0.5548], ["O", 0.407, 0.1999, 0.829], ["B", 0.7449, 0.8858, 0.5658], ["B", 0.3243, 0.6593, 0.6806], ["O", 0.0634, 0.5427, 0.7765], ["B", 0.4992, 0.0186, 0.7645], ["O", 0.4728, 0.0525, 0.8654], ["O", 0.8509, 0.1046, 0.7931], ["O", 0.9656, 0.5649, 0.8727], ["O", 0.1002, 0.5009, 0.6441], ["O", 0.0561, 0.7963, 0.9456], ["B", 0.3702, 0.4502, 0.5908], ["B", 0.2972, 0.5828, 0.8356], ["O", 0.1272, 0.6437, 0.9772], ["O", 0.8355, 0.426, 0.9658], ["O", 0.7911, 0.5788, 0.903], ["O", 0.2828, 0.7833, 0.5715], ["O", 0.2053, 0.718, 0.4772], ["O", 0.6082, 0.4544, 0.9179], ["B", 0.9948, 0.5219, 0.6339], ["O", 0.2142, 0.5363, 0.5006], ["O", 0.4315, 0.646, 0.6949], ["O", 0.4533, 0.4568, 0.8765], ["B", 0.187, 0.733, 0.5666], ["Mg", 0.5362, 0.606, 0.5637], ["O", 0.6082, 0.1202, 0.4535], ["O", 0.0988, 0.5357, 0.7105], ["O", 0.2139, 0.2921, 0.5631], ["Mg", 0.6678, 0.6643, 0.8138], ["B", 0.5592, 0.8309, 0.539], ["O", 0.1516, 0.5712, 0.4377], ["O", 0.4078, 0.5749, 0.8262], ["Mg", 0.2111, 0.052, 0.6366], ["O", 0.8246, 0.835, 0.5882], ["B", 0.5216, 0.9533, 0.8761], ["Mg", 0.947, 0.9072, 0.9259], ["O", 0.8995, 0.7382, 0.8892], ["O", 0.5206, 0.9836, 0.5719], ["O", 0.952, 0.6579, 0.5452], ["B", 0.4874, 0.5432, 0.8542], ["B", 0.2554, 0.2838, 0.604], ["O", 0.2703, 0.9853, 0.7691], ["O", 0.0442, 0.396, 0.5552], ["O", 0.3533, 0.831, 0.5125], ["B", 0.9923, 0.111, 0.8825], ["O", 0.2663, 0.2847, 0.8716], ["O", 0.883, 0.3775, 0.8802], ["B", 0.2218, 0.2982, 0.9711], ["O", 0.8179, 0.9061, 0.8812], ["O", 0.584, 0.5924, 0.8551], ["O", 0.7605, 0.2485, 0.7209], ["B", 0.8094, 0.9888, 0.7965], ["O", 0.9448, 0.2621, 0.9656], ["B", 0.9578, 0.4539, 0.8702], ["O", 0.6764, 0.6367, 0.5941], ["B", 0.1807, 0.7952, 0.6632], ["B", 0.3822, 0.3762, 0.4788], ["B", 0.8929, 0.825, 0.4884], ["O", 0.0382, 0.3994, 0.8505], ["O", 0.7586, 0.2688, 0.9416], ["O", 0.1881, 0.672, 0.7477], ["B", 0.4605, 0.7721, 0.9006], ["O", 0.5447, 0.7516, 0.924], ["O", 0.6398, 0.6274, 0.9731], ["Mg", 0.0641, 0.5412, 0.5277], ["O", 0.0985, 0.2601, 0.5091], ["O", 0.2231, 0.2067, 0.6259], ["O", 0.3535, 0.3511, 0.4428], ["O", 0.5569, 0.6736, 0.7705], ["B", 0.8191, 0.7961, 0.87], ["O", 0.7298, 0.9868, 0.8264], ["O", 0.9353, 0.802, 0.6399], ["B", 0.3405, 0.8967, 0.7684], ["O", 0.8204, 0.1551, 0.5331], ["O", 0.3241, 0.3206, 0.508], ["O", 0.0191, 0.2237, 0.8829], ["O", 0.3145, 0.2664, 0.7414], ["B", 0.6394, 0.6507, 0.7463], ["O", 0.3279, 0.4673, 0.7552], ["O", 0.8073, 0.4422, 0.7035], ["B", 0.6624, 0.6857, 0.6271], ["B", 0.6824, 0.5602, 0.4889], ["B", 0.2412, 0.7079, 0.7787], ["B", 0.8659, 0.4696, 0.5044], ["B", 0.8337, 0.0664, 0.556], ["B", 0.3208, 0.3668, 0.7484], ["B", 0.1146, 0.5801, 0.7464], ["O", 0.2407, 0.5204, 0.8594], ["B", 0.7432, 0.9369, 0.7268], ["O", 0.4623, 0.4489, 0.4854], ["O", 0.2075, 0.7097, 0.9182], ["B", 0.3024, 0.6515, 0.9181], ["O", 0.5916, 0.1767, 0.9599], ["O", 0.6671, 0.8185, 0.5518], ["O", 0.8119, 0.747, 0.4906], ["O", 0.9381, 0.6078, 0.6489], ["O", 0.6304, 0.9495, 0.8822], ["B", 0.9968, 0.7583, 0.5435], ["O", 0.966, 0.1241, 0.4897], ["O", 0.9359, 0.4631, 0.6065], ["B", 0.5786, 0.0246, 0.7013]]}, "structure_after_r2scan": {"lattice_angstrom": [[12.219, 0.0, 0.0], [0.0, 12.219, 0.0], [0.0, 0.0, 35.326]], "sites_fractional": [["In", 0.9911, 0.0012, 0.4326], ["In", 0.2359, 0.2351, 0.427], ["In", 0.0023, 0.4901, 0.4298], ["In", 0.262, 0.7647, 0.441], ["In", 0.5154, 0.0101, 0.4265], ["In", 0.7161, 0.2212, 0.434], ["In", 0.4912, 0.4897, 0.4358], ["In", 0.735, 0.7288, 0.4357], ["As", 0.1111, 0.3591, 0.3857], ["As", 0.3713, 0.1192, 0.3867], ["As", 0.1286, 0.8746, 0.3945], ["As", 0.3699, 0.6248, 0.3947], ["As", 0.6208, 0.3711, 0.3917], ["As", 0.8646, 0.1212, 0.39], ["As", 0.6283, 0.8621, 0.3899], ["As", 0.8744, 0.6222, 0.3918], ["In", 0.9874, 0.2375, 0.3438], ["In", 0.2455, 0.9943, 0.3456], ["In", 0.0009, 0.7499, 0.3479], ["In", 0.2464, 0.4976, 0.3486], ["In", 0.4981, 0.2502, 0.346], ["In", 0.7475, 0.9927, 0.346], ["In", 0.4945, 0.7428, 0.3474], ["In", 0.7479, 0.4968, 0.3474], ["As", 0.125, 0.125, 0.3026], ["As", 0.375, 0.375, 0.3026], ["As", 0.125, 0.625, 0.3026], ["As", 0.375, 0.875, 0.3026], ["As", 0.625, 0.125, 0.3026], ["As", 0.875, 0.375, 0.3026], ["As", 0.625, 0.625, 0.3026], ["As", 0.875, 0.875, 0.3026], ["In", 0.0, 0.0, 0.2594], ["In", 0.25, 0.25, 0.2594], ["In", 0.0, 0.5, 0.2594], ["In", 0.25, 0.75, 0.2594], ["In", 0.5, 0.0, 0.2594], ["In", 0.75, 0.25, 0.2594], ["In", 0.5, 0.5, 0.2594], ["In", 0.75, 0.75, 0.2594], ["As", 0.125, 0.375, 0.2162], ["As", 0.375, 0.125, 0.2162], ["As", 0.125, 0.875, 0.2162], ["As", 0.375, 0.625, 0.2162], ["As", 0.625, 0.375, 0.2162], ["As", 0.875, 0.125, 0.2162], ["As", 0.625, 0.875, 0.2162], ["As", 0.875, 0.625, 0.2162], ["In", 0.0, 0.25, 0.1729], ["In", 0.25, 0.0, 0.1729], ["In", 0.0, 0.75, 0.1729], ["In", 0.25, 0.5, 0.1729], ["In", 0.5, 0.25, 0.1729], ["In", 0.75, 0.0, 0.1729], ["In", 0.5, 0.75, 0.1729], ["In", 0.75, 0.5, 0.1729], ["As", 0.125, 0.125, 0.1297], ["As", 0.375, 0.375, 0.1297], ["As", 0.125, 0.625, 0.1297], ["As", 0.375, 0.875, 0.1297], ["As", 0.625, 0.125, 0.1297], ["As", 0.875, 0.375, 0.1297], ["As", 0.625, 0.625, 0.1297], ["As", 0.875, 0.875, 0.1297], ["In", 0.0027, 0.9986, 0.0885], ["In", 0.254, 0.2498, 0.0844], ["In", 0.9925, 0.5084, 0.0878], ["In", 0.2537, 0.7444, 0.0847], ["In", 0.5002, 0.0049, 0.0845], ["In", 0.7424, 0.2548, 0.085], ["In", 0.4949, 0.5025, 0.0848], ["In", 0.7437, 0.7571, 0.0858], ["As", 0.1353, 0.4033, 0.0476], ["As", 0.3871, 0.1364, 0.0385], ["As", 0.1271, 0.878, 0.0443], ["As", 0.3851, 0.6321, 0.0387], ["As", 0.6083, 0.3736, 0.039], ["As", 0.875, 0.1217, 0.047], ["As", 0.6237, 0.8794, 0.04], ["As", 0.8719, 0.6337, 0.0439], ["In", 0.0231, 0.2488, 0.0186], ["In", 0.3005, 0.9596, 0.0096], ["In", 0.9841, 0.7711, 0.0021], ["In", 0.2452, 0.5235, 0.995], ["In", 0.474, 0.2859, 0.9835], ["In", 0.7682, 0.9876, 0.9996], ["In", 0.5157, 0.7547, 0.989], ["In", 0.7252, 0.5252, 0.0054], ["B", 0.8829, 0.1541, 0.8222], ["O", 0.1499, 0.8817, 0.6454], ["B", 0.5896, 0.3489, 0.7906], ["B", 0.9467, 0.3054, 0.8587], ["O", 0.7681, 0.7391, 0.8378], ["O", 0.2803, 0.7533, 0.6689], ["O", 0.2247, 0.6587, 0.8116], ["Mg", 0.2488, 0.1538, 0.7006], ["B", 0.1357, 0.0345, 0.7491], ["B", 0.7571, 0.356, 0.7074], ["B", 0.1844, 0.5806, 0.4767], ["B", 0.2963, 0.3277, 0.5512], ["Mg", 0.7612, 0.6681, 0.5445], ["O", 0.4047, 0.891, 0.4504], ["O", 0.9557, 0.834, 0.5194], ["O", 0.5281, 0.0325, 0.7232], ["O", 0.5545, 0.6817, 0.6421], ["O", 0.675, 0.9566, 0.6887], ["O", 0.3814, 0.6828, 0.8979], ["O", 0.8761, 0.8815, 0.9756], ["O", 0.8899, 0.882, 0.4574], ["B", 0.8271, 0.7791, 0.6246], ["B", 0.057, 0.1672, 0.488], ["O", 0.0584, 0.0048, 0.7761], ["Mg", 0.7025, 0.1628, 0.7596], ["O", 0.3229, 0.0276, 0.678], ["O", 0.5338, 0.868, 0.5012], ["O", 0.4311, 0.8614, 0.8787], ["O", 0.9101, 0.0374, 0.5795], ["O", 0.4918, 0.0552, 0.7862], ["O", 0.7555, 0.0841, 0.9528], ["O", 0.6319, 0.5916, 0.4547], ["O", 0.8838, 0.9233, 0.7887], ["O", 0.7376, 0.6362, 0.7536], ["O", 0.2443, 0.8201, 0.7755], ["B", 0.6933, 0.1752, 0.9534], ["O", 0.2583, 0.558, 0.6698], ["B", 0.9775, 0.6986, 0.6643], ["O", 0.9622, 0.4709, 0.4888], ["B", 0.9157, 0.8103, 0.7204], ["O", 0.1175, 0.134, 0.4582], ["B", 0.3994, 0.9982, 0.6547], ["O", 0.1156, 0.09, 0.7178], ["O", 0.5089, 0.9802, 0.6581], ["B", 0.4316, 0.9595, 0.5884], ["B", 0.3285, 0.2378, 0.8412], ["O", 0.0013, 0.0517, 0.9102], ["B", 0.9787, 0.9308, 0.7692], ["O", 0.5598, 0.4461, 0.7863], ["Mg", 0.4477, 0.5552, 0.7735], ["O", 0.8177, 0.8594, 0.7135], ["B", 0.7075, 0.9416, 0.8524], ["B", 0.5043, 0.4274, 0.9096], ["Mg", 0.798, 0.6081, 0.7002], ["Mg", 0.098, 0.5285, 0.8274], ["Mg", 0.0366, 0.8846, 0.606], ["B", 0.1487, 0.5317, 0.6739], ["O", 0.0891, 0.0374, 0.5981], ["B", 0.5289, 0.654, 0.6782], ["O", 0.3798, 0.852, 0.9779], ["O", 0.3003, 0.3385, 0.9872], ["B", 0.9295, 0.4253, 0.5709], ["O", 0.7706, 0.4816, 0.4822], ["O", 0.4785, 0.747, 0.5519], ["O", 0.0848, 0.7789, 0.5647], ["B", 0.8763, 0.6377, 0.8913], ["B", 0.3705, 0.7225, 0.5357], ["O", 0.1791, 0.6072, 0.5613], ["O", 0.9184, 0.0796, 0.8484], ["O", 0.8502, 0.4419, 0.5439], ["B", 0.0083, 0.0953, 0.5825], ["B", 0.4384, 0.8432, 0.4831], ["Mg", 0.0601, 0.2077, 0.9345], ["O", 0.0103, 0.2035, 0.5727], ["O", 0.6172, 0.6373, 0.7025], ["O", 0.4422, 0.3535, 0.928], ["O", 0.1823, 0.3242, 0.9328], ["O", 0.4518, 0.5004, 0.6006], ["O", 0.3293, 0.3633, 0.6265], ["B", 0.2685, 0.5448, 0.5408], ["O", 0.7464, 0.7258, 0.6439], ["O", 0.3645, 0.6048, 0.5365], ["B", 0.4461, 0.0855, 0.8192], ["O", 0.3633, 0.985, 0.6152], ["Mg", 0.631, 0.6326, 0.918], ["B", 0.0459, 0.277, 0.547], ["O", 0.896, 0.2637, 0.8263], ["O", 0.7273, 0.993, 0.5661], ["O", 0.4076, 0.9056, 0.7545], ["O", 0.1554, 0.1978, 0.9812], ["O", 0.7359, 0.0032, 0.7506], ["O", 0.6457, 0.5769, 0.5221], ["Mg", 0.2913, 0.413, 0.9024], ["B", 0.8432, 0.321, 0.9621], ["O", 0.094, 0.7022, 0.6636], ["Mg", 0.7526, 0.4323, 0.9177], ["B", 0.8589, 0.1703, 0.5015], ["O", 0.826, 0.2498, 0.4788], ["B", 0.1286, 0.7153, 0.9489], ["O", 0.6196, 0.2516, 0.7945], ["O", 0.998, 0.8541, 0.7408], ["O", 0.301, 0.5458, 0.9374], ["O", 0.9291, 0.7118, 0.7022], ["O", 0.2936, 0.4391, 0.5645], ["O", 0.3843, 0.1828, 0.8168], ["B", 0.7277, 0.8834, 0.5701], ["B", 0.3184, 0.6494, 0.676], ["O", 0.0737, 0.5234, 0.775], ["B", 0.4726, 0.9961, 0.7544], ["O", 0.4523, 0.0347, 0.8523], ["O", 0.828, 0.1155, 0.7913], ["O", 0.9586, 0.5717, 0.8739], ["O", 0.0909, 0.4882, 0.6425], ["O", 0.0522, 0.796, 0.9468], ["B", 0.3657, 0.4402, 0.6009], ["B", 0.2881, 0.5897, 0.8345], ["O", 0.1234, 0.6461, 0.9796], ["O", 0.8327, 0.4316, 0.9681], ["O", 0.7888, 0.5926, 0.9068], ["O", 0.2799, 0.7749, 0.5569], ["O", 0.1703, 0.6879, 0.4858], ["O", 0.602, 0.469, 0.9189], ["B", 0.9848, 0.5114, 0.6344], ["O", 0.2117, 0.5061, 0.5065], ["O", 0.4245, 0.6386, 0.6903], ["O", 0.4497, 0.4675, 0.8765], ["B", 0.1854, 0.7203, 0.5604], ["Mg", 0.5279, 0.5841, 0.5612], ["O", 0.6108, 0.1122, 0.4557], ["O", 0.1036, 0.5169, 0.7088], ["O", 0.2633, 0.251, 0.5773], ["Mg", 0.6663, 0.6581, 0.81], ["B", 0.5451, 0.8331, 0.5391], ["O", 0.1605, 0.5412, 0.4423], ["O", 0.4, 0.5859, 0.8265], ["Mg", 0.1983, 0.0384, 0.6385], ["O", 0.8109, 0.8292, 0.5899], ["B", 0.5009, 0.9407, 0.8673], ["Mg", 0.9428, 0.9001, 0.9255], ["O", 0.8952, 0.7502, 0.889], ["O", 0.5002, 0.9432, 0.5638], ["O", 0.9451, 0.6507, 0.5447], ["B", 0.4814, 0.5557, 0.8545], ["B", 0.271, 0.2698, 0.6172], ["O", 0.247, 0.0085, 0.7577], ["O", 0.0322, 0.387, 0.557], ["O", 0.3676, 0.7652, 0.4963], ["B", 0.969, 0.1127, 0.8811], ["O", 0.2726, 0.2952, 0.8619], ["O", 0.8679, 0.3882, 0.881], ["B", 0.2166, 0.2875, 0.9674], ["O", 0.799, 0.9049, 0.8725], ["O", 0.5774, 0.6066, 0.8545], ["O", 0.7298, 0.2621, 0.7185], ["B", 0.7965, 0.997, 0.7896], ["O", 0.9379, 0.2651, 0.9661], ["B", 0.9465, 0.4615, 0.8709], ["O", 0.6702, 0.6307, 0.5913], ["B", 0.1734, 0.7821, 0.6598], ["B", 0.3826, 0.3607, 0.4867], ["B", 0.8817, 0.821, 0.489], ["O", 0.0226, 0.4013, 0.8513], ["O", 0.7487, 0.2775, 0.9445], ["O", 0.1895, 0.6574, 0.7451], ["B", 0.451, 0.7723, 0.9022], ["O", 0.5378, 0.7638, 0.9253], ["O", 0.6356, 0.6358, 0.975], ["Mg", 0.058, 0.5351, 0.5292], ["O", 0.0864, 0.2516, 0.5121], ["O", 0.2329, 0.1978, 0.6428], ["O", 0.3482, 0.3388, 0.4508], ["O", 0.5521, 0.6698, 0.7671], ["B", 0.8182, 0.7963, 0.8639], ["O", 0.7112, 0.9779, 0.8165], ["O", 0.9326, 0.7871, 0.6375], ["B", 0.2971, 0.9096, 0.7625], ["O", 0.8038, 0.139, 0.5336], ["O", 0.334, 0.302, 0.517], ["O", 0.9918, 0.2262, 0.8837], ["O", 0.3116, 0.2742, 0.7271], ["B", 0.6336, 0.6495, 0.7421], ["O", 0.3358, 0.4625, 0.7535], ["O", 0.7825, 0.4495, 0.6961], ["B", 0.656, 0.6767, 0.6245], ["B", 0.6776, 0.5478, 0.4874], ["B", 0.2208, 0.7116, 0.7767], ["B", 0.8599, 0.4589, 0.504], ["B", 0.8162, 0.0588, 0.5594], ["B", 0.3222, 0.3691, 0.7395], ["B", 0.1211, 0.5623, 0.7445], ["O", 0.2334, 0.5252, 0.8582], ["B", 0.7452, 0.9408, 0.7191], ["O", 0.4645, 0.4338, 0.4912], ["O", 0.2061, 0.7116, 0.9208], ["B", 0.2948, 0.6447, 0.9197], ["O", 0.5862, 0.1771, 0.9619], ["O", 0.656, 0.8181, 0.552], ["O", 0.7998, 0.744, 0.492], ["O", 0.9306, 0.5952, 0.652], ["O", 0.6104, 0.9329, 0.8712], ["B", 0.9915, 0.7497, 0.5417], ["O", 0.9586, 0.1125, 0.494], ["O", 0.9218, 0.4572, 0.6071], ["B", 0.5694, 0.989, 0.6906]]}, "definitions": "The barrier for holes is the channel's valence edge less the insulator's, and that for electrons is the insulator's conduction edge less the channel's. By our own rule, the glass's valence edge passes over one filled level for every 20 anions, which in oxides usually puts it 0.2 to 0.7 eV under the highest, and with nitrogen can put it further. Its conduction edge passes over up to as many empty levels that are spread over fewer than ten atoms.", "run_times": ["r²SCAN and HSE06 on the channel's crystal in our DFT code (8 atoms): 52 s on 16 vCPUs (AMD EPYC).", "melt, quench and vibrations of the glass with PET-MAD, 6 runs (132 atoms): 3,527 to 3,620 s each on 4 vCPUs (AMD EPYC).", "r²SCAN relaxation of the glass in our DFT code, 6 runs (132 atoms): 134 to 739 s each on 16 vCPUs (AMD EPYC, Intel Xeon).", "levels of the glass in our DFT code, once with HSE06 and twice with dielectric-dependent PBE0, 6 runs (132 atoms): 233 to 580 s each on 16 vCPUs (AMD EPYC, Intel Xeon).", "melt and quench of the insulator on the channel with PET-MAD, 10 runs (292 atoms): 1,295 to 1,854 s each on 16 vCPUs (AMD EPYC, Intel Xeon).", "r²SCAN relaxation of the stack in our DFT code, 10 runs (292 atoms): 366 to 967 s each on 16 vCPUs (AMD EPYC, Intel Xeon)."]}